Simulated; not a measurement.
{"material": "amorphous SiO₂/largely crystalline HfO₂ with an oxide layer of 50% Sc and 50% W", "family": "dipole layers between amorphous silica and largely crystalline hafnia", "design": {"dopant": "W", "codopant": "Sc", "share": 50}, "added_cations_1e14_per_cm2": {"Sc": 3.63, "W": 3.63}, "method": "Learned potentials made this structure. NEP89 quenched the two films, and PET-MAD relaxed them, and then, with every mass set to 25 u, melted the middle of the stack at 5000 K, held it at 3200 K for 4.5 ps, cooled it to 1400 K in 9 ps and then to 100 K, and relaxed it. r²SCAN at 500 eV (PAW, Γ point, dipole correction) then relaxed it for up to 12 steps, towards 0.12 eV/Å. Atoms tagged 0 stayed where the potentials put them, and those tagged 2 moved as one body. The undoped stacks' and crystalline oxides' values were calculated beforehand in the DFT code, with the same PAW files. A threshold shift is the vacuum step of a blank, which is the same stack with a layer of HfO₂, less this stack's.", "check_against_measurements": "This method missed its check: for six elements, differences between mean shifts were 0.32 V off, where 0.25 was allowed and predicting no change gives 0.44. That supports a large change's direction, and not its size. The other quantities are unchecked. Measured with Sc alone, in other stacks: −0.05 V for a whole film of its oxide, with fixed charge taken out (Adachi et al., ECS Transactions 11(4), 157, 2007). No measured shift was compared for W.", "limits": "There is no silicon channel, gate metal or fixed charge, and the layer was put at the interface by hand. The potentials have no explicit long-range electrostatics. PET-MAD's energies favour large dipoles more than r²SCAN's do, so it probably exaggerates differences between layers. The slab's free faces can set its gap. The melt's height is fixed by an assumed volume for each oxide, which the added thickness mostly repeats.", "note": "This is one small glass. Its step scatters from glass to glass by 0.6 to 1.2 V, depending on the layer, so only the mean of many is a prediction. A state's shares are as the DFT code divides it among the atoms, and another division would give other shares.", "zero_of_the_shifts": "The blank only adds HfO₂ to HfO₂, which should shift nothing, yet its vacuum step lies 0.26 ± 0.05 V from that of the stack with no layer, for an unknown cause. So the zero of these shifts is unsure by about that much, and those from the blank were mostly more negative than the measured ones. This layer's mean shift is negative from the blank and positive from the stack with no layer, so the calculation doesn't show which way it moves a threshold.", "threshold_shift_of_all_cells_V": {"mean": -0.121, "standard_error": 0.074, "cells": 128, "mean_from_the_stack_with_no_layer": 0.144}, "r2SCAN": {"vacuum_step_hafnia_less_silica_eV": -1.204, "slab_gap_eV": 3.16, "highest_filled_state_shares": {"Si": 0.0, "O": 0.95, "Hf": 0.05, "Sc": 0.0, "W": 0.0}, "lowest_empty_state_shares": {"Si": 0.0, "O": 0.38, "Hf": 0.05, "Sc": 0.04, "W": 0.53}, "threshold_shift_V": 0.352, "largest_force_left_eV_per_angstrom": 0.088, "dopants": {"Sc": {"effective_coordination_number": 4.75, "oxygen_bond_angstrom": 2.066, "share_of_its_oxygens_on_Si": 0.2, "share_of_its_oxygens_on_Hf": 0.45}, "W": {"effective_coordination_number": 4.53, "oxygen_bond_angstrom": 1.829, "share_of_its_oxygens_on_Si": 0.16, "share_of_its_oxygens_on_Hf": 0.37}}, "Si_O_Si_bridges": 43, "oxygens_on_one_Si": 10, "O_O_bonds": 0}, "structure_from_the_learned_potentials": {"cell_angstrom": [10.5, 10.5, 30.0], "elements": "Si O Si O O O O O O Si O O O O Si Si O Si O Si O O O O Si O Si Si O O Si O O Si Si Si O O O Si O Si O O O Si Si Si Si O O O O O O O O O O O Si Si O O Si O O Si O O O O O O O Hf Hf O O Hf O O O Hf O O Hf O Hf O O Hf O Hf O O Hf Hf O O Hf O O Hf O O O O Hf Hf Hf O O O O O Hf O Hf O O O O O O O O Hf Hf O O O Hf Hf Hf O O O O O O Hf Hf O O O O Sc O Sc O O Sc O W O W O O O W Sc O O O W O O O O", "tags": "00010100001101010001111001111001111101100101001000011001000111011110001111212111112121212121211111221211212122221112212222211211122122121222122211111111111111111111111111", "positions_angstrom": [[9.522, 5.212, 6.592], [1.116, 10.161, 7.803], [8.882, 2.516, 6.585], [8.171, 2.016, 18.304], [2.77, 6.05, 5.76], [9.112, 4.161, 17.524], [8.828, 3.955, 5.808], [6.67, 3.954, 9.158], [2.35, 8.626, 5.878], [1.227, 9.735, 6.213], [0.354, 8.306, 13.016], [7.936, 6.578, 12.834], [7.623, 1.512, 6.318], [4.672, 8.173, 10.331], [9.323, 7.994, 6.532], [3.222, 4.447, 9.352], [2.025, 3.406, 5.497], [4.542, 7.228, 9.043], [2.175, 1.933, 7.548], [2.762, 10.376, 11.216], [8.658, 1.469, 10.789], [0.63, 1.863, 9.58], [4.272, 10.137, 11.916], [5.944, 7.46, 8.224], [6.15, 8.318, 6.844], [2.173, 8.884, 11.254], [7.914, 7.993, 12.068], [9.789, 8.028, 9.672], [2.826, 0.359, 9.676], [8.635, 5.38, 7.96], [1.447, 2.0, 6.091], [7.176, 10.189, 10.69], [6.094, 2.161, 11.05], [4.817, 8.57, 11.876], [7.314, 6.427, 14.337], [0.396, 3.329, 10.337], [1.71, 0.561, 5.37], [4.182, 3.175, 9.678], [4.183, 7.66, 13.019], [3.375, 7.465, 6.328], [9.518, 6.581, 5.75], [7.204, 1.101, 11.57], [7.717, 8.217, 6.424], [4.113, 5.779, 9.707], [3.365, 7.484, 7.953], [2.111, 4.739, 6.473], [1.219, 7.703, 11.846], [8.258, 4.146, 8.935], [6.875, 0.624, 7.484], [3.033, 4.495, 7.769], [9.944, 7.774, 8.038], [7.057, 0.891, 13.13], [10.111, 3.36, 14.684], [5.924, 9.937, 6.936], [8.842, 2.826, 8.183], [9.873, 9.649, 9.97], [4.935, 7.755, 5.873], [0.576, 4.932, 6.972], [10.242, 9.147, 5.844], [0.435, 7.226, 10.485], [8.558, 0.086, 9.875], [5.707, 2.69, 9.573], [5.98, 1.523, 8.477], [8.393, 7.708, 10.53], [3.109, 6.723, 13.797], [9.468, 4.142, 10.086], [6.364, 8.549, 12.329], [1.67, 0.915, 8.7], [10.326, 1.927, 6.213], [8.086, 10.448, 8.33], [1.752, 4.231, 10.022], [2.019, 6.5, 12.589], [2.821, 7.493, 15.229], [8.437, 5.855, 15.303], [1.438, 4.566, 24.626], [6.938, 9.749, 14.326], [8.444, 6.012, 23.095], [7.108, 9.844, 18.299], [10.39, 0.725, 17.913], [10.38, 7.372, 20.342], [6.12, 5.363, 14.117], [1.528, 0.831, 20.945], [6.687, 2.176, 22.62], [6.293, 7.854, 17.805], [1.432, 2.123, 24.563], [2.24, 9.319, 17.385], [3.187, 3.419, 24.202], [5.592, 2.314, 18.457], [6.688, 3.426, 24.206], [2.846, 0.984, 18.808], [4.942, 9.817, 24.622], [3.293, 1.887, 20.541], [10.185, 7.418, 22.605], [1.836, 7.21, 17.015], [6.502, 5.736, 18.242], [1.417, 6.077, 20.956], [1.371, 10.191, 19.271], [9.584, 6.08, 16.845], [6.692, 10.146, 22.809], [8.444, 9.824, 24.62], [6.661, 0.909, 19.482], [3.192, 4.89, 22.81], [4.789, 8.728, 16.871], [6.671, 6.032, 20.292], [10.188, 10.145, 22.798], [4.941, 10.135, 14.653], [3.186, 2.169, 22.614], [8.531, 9.093, 13.119], [4.942, 0.76, 23.1], [10.192, 8.672, 24.188], [1.439, 0.757, 23.087], [10.18, 2.172, 22.608], [3.248, 3.506, 19.531], [5.058, 0.906, 20.821], [8.61, 6.398, 20.846], [8.44, 2.13, 24.572], [4.942, 6.008, 23.099], [9.997, 9.174, 19.414], [3.193, 8.671, 24.192], [6.702, 7.424, 22.613], [3.195, 7.417, 22.61], [3.194, 10.142, 22.802], [4.936, 4.569, 24.63], [4.815, 2.668, 13.983], [5.907, 7.812, 19.676], [1.441, 7.376, 24.558], [7.369, 4.035, 20.044], [6.96, 3.702, 17.937], [9.081, 9.49, 17.504], [8.451, 7.38, 24.57], [6.691, 4.896, 22.816], [4.81, 5.846, 21.003], [8.439, 0.764, 23.094], [1.441, 6.003, 23.091], [3.132, 6.855, 20.336], [4.934, 2.126, 24.576], [0.396, 3.131, 11.954], [4.947, 7.376, 24.568], [8.441, 4.574, 24.627], [10.19, 4.89, 22.806], [8.176, 1.116, 20.835], [6.697, 8.674, 24.198], [10.187, 3.42, 24.198], [1.442, 9.817, 24.613], [1.184, 2.979, 17.351], [1.916, 8.515, 20.196], [10.442, 8.407, 16.338], [10.198, 9.37, 14.43], [0.241, 6.69, 18.52], [3.315, 2.732, 17.717], [3.76, 1.016, 16.48], [6.747, 7.8, 15.014], [3.571, 1.04, 13.689], [3.148, 6.656, 18.406], [0.565, 2.393, 13.647], [10.359, 0.776, 13.877], [4.971, 4.137, 14.936], [3.628, 5.236, 14.135], [2.186, 2.425, 14.4], [2.351, 10.076, 14.68], [10.114, 2.609, 18.052], [8.766, 2.957, 20.982], [6.44, 3.694, 16.019], [8.294, 7.625, 17.612], [10.388, 2.986, 19.746], [3.524, 9.835, 16.049], [8.386, 10.074, 15.677], [3.959, 4.114, 16.435], [2.216, 1.009, 12.191], [0.846, 5.78, 16.139]]}, "structure_after_r2SCAN": {"cell_angstrom": [10.5, 10.5, 30.0], "elements": "Si O Si O O O O O O Si O O O O Si Si O Si O Si O O O O Si O Si Si O O Si O O Si Si Si O O O Si O Si O O O Si Si Si Si O O O O O O O O O O O Si Si O O Si O O Si O O O O O O O Hf Hf O O Hf O O O Hf O O Hf O Hf O O Hf O Hf O O Hf Hf O O Hf O O Hf O O O O Hf Hf Hf O O O O O Hf O Hf O O O O O O O O Hf Hf O O O Hf Hf Hf O O O O O O Hf Hf O O O O Sc O Sc O O Sc O W O W O O O W Sc O O O W O O O O", "tags": "00010100001101010001111001111001111101100101001000011001000111011110001111212111112121212121211111221211212122221112212222211211122122121222122211111111111111111111111111", "positions_angstrom": [[9.522, 5.212, 6.592], [1.116, 10.161, 7.803], [8.882, 2.516, 6.585], [8.149, 1.462, 17.875], [2.77, 6.05, 5.76], [9.06, 3.658, 17.263], [8.828, 3.955, 5.808], [6.67, 3.954, 9.158], [2.35, 8.626, 5.878], [1.227, 9.735, 6.213], [0.223, 7.739, 13.004], [7.778, 6.398, 12.629], [7.623, 1.512, 6.318], [4.601, 8.2, 10.3], [9.323, 7.994, 6.532], [3.229, 4.44, 9.353], [2.025, 3.406, 5.497], [4.542, 7.228, 9.043], [2.175, 1.933, 7.548], [2.68, 10.288, 11.228], [8.671, 1.416, 10.803], [0.635, 1.857, 9.58], [4.174, 10.01, 11.949], [5.944, 7.46, 8.224], [6.15, 8.318, 6.844], [1.99, 8.85, 11.36], [7.873, 7.85, 11.953], [9.775, 7.985, 9.644], [2.779, 0.278, 9.691], [8.635, 5.38, 7.96], [1.447, 2.0, 6.091], [7.14, 10.169, 10.655], [6.122, 2.145, 11.052], [4.8, 8.484, 11.861], [7.307, 6.196, 14.176], [0.406, 3.32, 10.348], [1.71, 0.561, 5.37], [4.19, 3.165, 9.675], [4.268, 7.402, 12.894], [3.375, 7.465, 6.328], [9.518, 6.581, 5.75], [7.209, 1.061, 11.563], [7.717, 8.217, 6.424], [4.132, 5.772, 9.698], [3.365, 7.484, 7.953], [2.111, 4.739, 6.473], [1.177, 7.492, 11.773], [8.258, 4.146, 8.935], [6.875, 0.624, 7.484], [3.033, 4.495, 7.769], [9.944, 7.774, 8.038], [7.108, 0.774, 13.118], [9.968, 2.85, 14.636], [5.924, 9.937, 6.936], [8.842, 2.826, 8.183], [9.846, 9.592, 9.999], [4.935, 7.755, 5.873], [0.576, 4.932, 6.972], [10.242, 9.147, 5.844], [0.427, 7.128, 10.371], [8.545, 0.046, 9.88], [5.718, 2.684, 9.581], [5.98, 1.523, 8.477], [8.355, 7.62, 10.417], [3.164, 6.415, 13.565], [9.474, 4.126, 10.089], [6.363, 8.496, 12.254], [1.67, 0.915, 8.7], [10.326, 1.927, 6.213], [8.086, 10.448, 8.33], [1.759, 4.219, 10.021], [2.125, 6.298, 12.313], [2.861, 7.138, 15.017], [8.48, 5.501, 14.982], [1.53, 3.998, 24.293], [7.033, 9.575, 14.217], [8.535, 5.443, 22.763], [7.114, 9.3, 17.984], [10.43, 0.232, 17.743], [10.468, 6.813, 20.046], [6.036, 5.212, 14.088], [1.631, 0.31, 20.641], [6.778, 1.607, 22.287], [6.337, 7.359, 17.445], [1.524, 1.554, 24.23], [2.292, 8.854, 17.141], [3.279, 2.85, 23.869], [5.595, 1.779, 18.134], [6.78, 2.857, 23.874], [2.883, 0.502, 18.49], [5.033, 9.248, 24.29], [3.374, 1.391, 20.196], [10.277, 6.85, 22.272], [1.803, 6.747, 16.764], [6.559, 5.222, 17.881], [1.515, 5.534, 20.625], [1.44, 9.669, 18.993], [9.577, 5.516, 16.57], [6.783, 9.577, 22.476], [8.536, 9.255, 24.288], [6.671, 0.387, 19.135], [3.283, 4.321, 22.478], [4.771, 8.238, 16.617], [6.735, 5.523, 19.932], [10.28, 9.576, 22.466], [4.982, 9.763, 14.487], [3.278, 1.6, 22.282], [8.562, 8.904, 12.984], [5.033, 0.191, 22.768], [10.283, 8.104, 23.856], [1.531, 0.188, 22.755], [10.272, 1.604, 22.276], [3.248, 3.014, 19.199], [5.122, 0.365, 20.503], [8.689, 5.815, 20.518], [8.531, 1.562, 24.239], [5.033, 5.439, 22.766], [10.078, 8.635, 19.172], [3.285, 8.102, 23.86], [6.793, 6.855, 22.281], [3.287, 6.848, 22.277], [3.285, 9.573, 22.469], [5.027, 4.0, 24.298], [4.779, 2.396, 13.692], [5.886, 7.261, 19.32], [1.533, 6.807, 24.225], [7.338, 3.483, 19.703], [6.932, 3.174, 17.588], [9.139, 8.992, 17.296], [8.543, 6.811, 24.238], [6.782, 4.328, 22.484], [4.901, 5.276, 20.678], [8.531, 0.195, 22.761], [1.532, 5.434, 22.759], [3.234, 6.316, 19.999], [5.026, 1.557, 24.243], [0.42, 3.08, 11.961], [5.038, 6.808, 24.236], [8.532, 4.005, 24.294], [10.282, 4.322, 22.474], [8.208, 0.596, 20.463], [6.788, 8.105, 23.866], [10.279, 2.851, 23.865], [1.534, 9.248, 24.28], [1.109, 2.548, 17.108], [2.002, 7.974, 19.883], [10.526, 8.051, 16.141], [10.307, 9.076, 14.286], [0.273, 6.155, 18.206], [3.184, 2.269, 17.38], [3.647, 0.572, 16.124], [6.866, 7.575, 14.936], [3.517, 0.811, 13.722], [3.161, 6.119, 18.081], [0.548, 2.093, 13.54], [10.414, 0.43, 13.515], [4.96, 3.82, 14.717], [3.603, 4.898, 13.875], [2.092, 2.114, 14.458], [2.309, 9.598, 14.409], [10.057, 2.095, 17.808], [8.662, 2.457, 20.758], [6.468, 3.236, 15.658], [8.365, 7.111, 17.348], [10.283, 2.51, 19.496], [3.52, 9.326, 15.76], [8.55, 9.797, 15.512], [3.99, 3.734, 16.221], [2.198, 0.973, 12.177], [0.831, 5.369, 15.792]]}, "run_times": ["melt and quench of 2 cells with the learned potential PET-MAD, 64 runs (170 atoms): 4,254 to 5,451 s each on 4 vCPUs (AMD EPYC).", "r²SCAN relaxation, 128 runs (170 atoms): 150 to 1,060 s each on 16 vCPUs (AMD EPYC, Intel Xeon).", "HSE06 single point, 4 runs (170 atoms): 448 to 1,343 s each on 16 vCPUs (AMD EPYC, Intel Xeon)."]}